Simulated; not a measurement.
{"formula": "Fe(BF4)2", "space_group": "C2/m", "property": "altermagnetism and spin splitting", "method": {"name": "r²SCAN+U+rVV10 (U = 2.5 eV on Fe)", "program": "dft", "known_error": "Its classing of a given order agreed with a second analysis for all 137 antiferromagnets in our tests, so it is as sure as the calculated order and structure."}, "notes": ["These values belong to the calculated collinear order, which may well not be the real one, and another order would have others.", "The remaining notes are on the crystal's structure and ground state.", "In our tests on five chlorides and bromides, the gap in r²SCAN with a U was up to 1.5 eV too narrow. We have tested no fluoride, whose gap may be several eV too narrow.", "r²SCAN+U+rVV10 can choose the wrong magnetic order, or give one to a crystal that really has none."], "caution": "The crystal's structure or ground state is in some doubt; see the notes after the results.", "values": {"is_altermagnet": false, "largest_spin_moment_within_a_sphere_μB": 3.49}, "structure": {"cell": {"a": 9.379, "b": 5.655, "c": 4.838, "beta": 103.61}, "sites": [["Fe", "2a", 0, 0, 0], ["B", "4i", 0.1982, 0, 0.6709], ["F", "4i", 0.1578, 0, 0.3658], ["F", "4i", 0.3454, 0, 0.7611], ["F", "8j", 0.1295, 0.1966, 0.7686]], "relaxed_in": "r²SCAN+U+rVV10 (U = 2.5 eV on Fe)", "starting_structure": "a calculated one from the Alexandria database"}, "ground_state": {"method": "r²SCAN+U+rVV10", "program": "dft", "energy_above_hull_meV_per_atom": 27, "magnetic_order": "antiferromagnetic", "kind_of_order_is_decided_in_this_method": false}, "notes_on_the_results": {"notes": ["In the calculated order, spins are opposed in all of the Fe–Fe pairs at 4.84 Å and in all at 5.48 Å. The real crystal's pattern can be another.", "It isn't an altermagnet, since a translation takes one spin's atoms to the other's, which makes the two spins' bands the same at every k-point. None of the orders that were searched is one.", "The remaining notes are on the crystal's structure and ground state.", "The magnetic order is undecided, since the lowest states are too close to rank with confidence.", "The gap depends on the order: in r²SCAN+U+rVV10 and on the same k-points, another state, with a net moment of 4.0 μB per formula unit, has a gap that is 0.06 eV narrower."]}}